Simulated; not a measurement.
{"formula": "Ba3CaSb2O9", "space_group": "P-3m1", "property": "band gap", "method": {"name": "HSE06, without phonons or spin–orbit coupling, but for the values that name the coupling", "program": "dft", "known_error": "In our tests on 31 oxides and halides of Zn, Cd, Ga, In, Ge, Sn or Sb, HSE06's gap was nearly always narrower than the measured one, by 0.55 eV on average."}, "notes": ["The change that spin–orbit coupling makes to the gap is from HSE06 made self-consistent with it."], "caution": "The crystal's structure or ground state is in some doubt; see the notes after the results.", "values": {"band_gap_eV": 2.77, "gap_type": "indirect", "valence_top_at": "A", "conduction_bottom_at": "Γ", "least_direct_gap_eV": 2.91, "least_direct_gap_at": "Γ", "band_gap_with_spin_orbit_eV": 2.76, "least_direct_gap_with_spin_orbit_eV": 2.87}, "structure": {"cell": {"a": 5.894, "c": 7.279}, "sites": [["Ba", "1a", 0, 0, 0], ["Ba", "2d", "1/3", "2/3", 0.3402], ["Ca", "1b", 0, 0, 0.5], ["Sb", "2d", "1/3", "2/3", 0.8348], ["O", "3e", 0.5, 0, 0], ["O", "6i", 0.1756, 0.8244, 0.6875]], "relaxed_in": "r²SCAN", "starting_structure": "a calculated one from the Alexandria database"}, "ground_state": {"method": "r²SCAN", "program": "dft", "energy_above_hull_meV_per_atom": 7, "band_gap_eV": 1.86, "band_gap_with_spin_orbit_eV": 1.85, "magnetic_order": "none"}, "notes_on_the_results": {"notes": ["The remaining notes are on the crystal's structure and ground state.", "The crystal lies 7 meV per atom above another structure of this formula, a measured one (COD 2104082) in space group C2/c."]}, "run_times": {"this_property": ["HSE06 single point with band energies (15 atoms, 4×4×4 k-mesh, bands at 1 k-point): 27 s on 16 vCPUs (AMD EPYC).", "HSE06 single point (15 atoms, 18 k-points): 10 s on 16 vCPUs (AMD EPYC).", "HSE06+SOC single point (15 atoms, 18 k-points): 36 s on 16 vCPUs (AMD EPYC).", "Together these used 19 vCPU-minutes."]}}